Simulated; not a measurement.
{"formula": "In3AlP4", "space_group": "P-43m", "property": "infrared spectrum", "method": {"name": "r²SCAN, from the harmonic vibrations at Γ and the Born charges", "program": "dft", "known_error": "In our tests of r²SCAN on 200 measured infrared and Raman lines of 41 crystals, half of the frequencies were within 1.6% and nine in ten within 7%, soft ones worst, but no intensity was compared with a measurement."}, "notes": ["By symmetry, the optical modes are A1 + E, seen in Raman spectra alone; 4T2, seen in both Raman and infrared spectra; and 2T1, seen in neither.", "The lines are at their harmonic, transverse frequencies. Stability away from Γ wasn't calculated. Intensities are areas, averaged over directions and for a mole of the formula as it's written. A relative one has the largest as 100, and is null where symmetry forbids the line. Only the main shares of the kinetic energy are given. A line with no motion named may still stretch bonds.", "The remaining notes are on the crystal's structure and ground state.", "The gap in r²SCAN is typically 20 to 30% too narrow, by our tests."], "caution": "Some of these results are doubtful; see the notes after them.", "structure": {"cell": {"a": 5.793}, "sites": [["In", "3c", 0, 0.5, 0.5], ["Al", "1a", 0, 0, 0], ["P", "4e", 0.2385, 0.2385, 0.2385]], "relaxed_in": "r²SCAN", "starting_structure": "a calculated one from the Alexandria database"}, "values": {"infrared_active_lines": 4, "strongest_line_cm-1": 395, "its_intensity_km_per_mol": 1617, "total_intensity_km_per_mol": 3362, "highest_polar_longitudinal_frequency_cm-1": 419, "lines": [{"frequency_cm-1": 70, "symmetry": "T1", "relative_intensity": null, "raman_active": false, "kinetic_energy": "In 86%"}, {"frequency_cm-1": 97, "symmetry": "T2", "relative_intensity": 0, "raman_active": true, "kinetic_energy": "In 66%, P 19%"}, {"frequency_cm-1": 231, "symmetry": "T2", "relative_intensity": 18, "raman_active": true, "kinetic_energy": "In 49%, P 28%, Al 23%"}, {"frequency_cm-1": 308, "symmetry": "T2", "relative_intensity": 90, "raman_active": true, "kinetic_energy": "P 84%, In 15%", "motion": "stretches In–P"}, {"frequency_cm-1": 321, "symmetry": "T1", "relative_intensity": null, "raman_active": false, "kinetic_energy": "P 86%", "motion": "stretches In–P"}, {"frequency_cm-1": 331, "symmetry": "E", "relative_intensity": null, "raman_active": true, "kinetic_energy": "P 100%", "motion": "stretches In–P"}, {"frequency_cm-1": 337, "symmetry": "A1", "relative_intensity": null, "raman_active": true, "kinetic_energy": "P 100%"}, {"frequency_cm-1": 395, "symmetry": "T2", "relative_intensity": 100, "raman_active": true, "kinetic_energy": "Al 56%, P 44%", "motion": "stretches Al–P"}]}, "ground_state": {"method": "r²SCAN", "program": "dft", "energy_above_hull_meV_per_atom": 9, "magnetic_order": "none"}, "notes_on_the_results": {"notes": ["The second strongest line, at 308 cm⁻¹, is 90% as strong as the strongest, so a small error could make them change places.", "The Born charges, as means over directions and each element's atoms, are 2.55 for In, 2.25 for Al and −2.47 for P. A flat surface's strongest phonon polariton, at which the permittivity is −1, lies at 416 cm⁻¹."]}, "run_times": {"this_property": ["r²SCAN DFPT Γ-point phonons, permittivity and Born charges with their ground state (8 atoms, 5×5×5 k-mesh, 6×6×6 k-mesh for the field's response in a reduced basis): 2.6 min on 16 vCPUs (Intel Xeon)."]}}